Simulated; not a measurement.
{"material": "amorphous SiO₂/largely crystalline HfO₂ with an oxide layer of 50% Mg and 50% Zr", "family": "dipole layers between amorphous silica and largely crystalline hafnia", "design": {"dopant": "Zr", "codopant": "Mg", "share": 50}, "added_cations_1e14_per_cm2": {"Mg": 3.63, "Zr": 3.63}, "method": "Learned potentials made this structure. NEP89 quenched the two films, and PET-MAD relaxed them, and then, with every mass set to 25 u, melted the middle of the stack at 5000 K, held it at 3200 K for 4.5 ps, cooled it to 1400 K in 9 ps and then to 100 K, and relaxed it. r²SCAN at 500 eV (PAW, Γ point, dipole correction) then relaxed it for up to 12 steps, towards 0.12 eV/Å. Atoms tagged 0 stayed where the potentials put them, and those tagged 2 moved as one body. The undoped stacks' and crystalline oxides' values were calculated beforehand in the DFT code, with the same PAW files. A threshold shift is the vacuum step of a blank, which is the same stack with a layer of HfO₂, less this stack's.", "check_against_measurements": "This method missed its check: for six elements, differences between mean shifts were 0.32 V off, where 0.25 was allowed and predicting no change gives 0.44. That supports a large change's direction, and not its size. The other quantities are unchecked. No measured shift was compared for Zr.", "limits": "There is no silicon channel, gate metal or fixed charge, and the layer was put at the interface by hand. The potentials have no explicit long-range electrostatics. PET-MAD's energies favour large dipoles more than r²SCAN's do, so it probably exaggerates differences between layers. The slab's free faces can set its gap. The melt's height is fixed by an assumed volume for each oxide, which the added thickness mostly repeats.", "note": "This is one small glass. Its step scatters from glass to glass by 0.6 to 1.2 V, depending on the layer, so only the mean of many is a prediction. A state's shares are as the DFT code divides it among the atoms, and another division would give other shares.", "zero_of_the_shifts": "The blank only adds HfO₂ to HfO₂, which should shift nothing, yet its vacuum step lies 0.26 ± 0.05 V from that of the stack with no layer, for an unknown cause. So the zero of these shifts is unsure by about that much, and those from the blank were mostly more negative than the measured ones. This layer's mean shift is negative from the blank and positive from the stack with no layer, so the calculation doesn't show which way it moves a threshold.", "threshold_shift_of_all_cells_V": {"mean": -0.186, "standard_error": 0.068, "cells": 127, "mean_from_the_stack_with_no_layer": 0.075}, "r2SCAN": {"vacuum_step_hafnia_less_silica_eV": -1.817, "slab_gap_eV": 4.015, "highest_filled_state_shares": {"Si": 0.02, "O": 0.94, "Hf": 0.02, "Mg": 0.01, "Zr": 0.01}, "lowest_empty_state_shares": {"Si": 0.01, "O": 0.39, "Hf": 0.47, "Mg": 0.0, "Zr": 0.14}, "threshold_shift_V": 0.216, "largest_force_left_eV_per_angstrom": 0.64, "dopants": {"Mg": {"effective_coordination_number": 4.99, "oxygen_bond_angstrom": 2.046, "share_of_its_oxygens_on_Si": 0.36, "share_of_its_oxygens_on_Hf": 0.71}, "Zr": {"effective_coordination_number": 4.73, "oxygen_bond_angstrom": 2.046, "share_of_its_oxygens_on_Si": 0.53, "share_of_its_oxygens_on_Hf": 0.47}}, "Si_O_Si_bridges": 41, "oxygens_on_one_Si": 14, "O_O_bonds": 0}, "structure_from_the_learned_potentials": {"cell_angstrom": [10.5, 10.5, 28.0], "elements": "Si Si Si Si O Si O O O O O O O O Si O Si O O O O Si Si O Si O Si Si O Si O Si O O Si O O Si Si O Si O O O Si O Si O O O O O O O O Si O O O Si O O O O O O Si O O O Si O O O O Hf Hf Hf O O Hf O Hf O Hf O O Hf O O Hf Hf O O Hf Hf O O Hf Hf O O O O Hf O O Hf O Hf O O Hf O O O O O O O Hf O O O O Hf Hf O O O O O Hf Hf O O O O O O O O Hf Hf O Mg O O O O Mg Zr Mg Mg O O O O O O Zr O Zr Zr", "tags": "10110101010010101001100110010000001010010001110011011111001011010101111012222222211112211112212111111122111221212121221211121121221112221212222211111111111111111111", "positions_angstrom": [[3.55, 7.431, 15.707], [0.029, 0.477, 5.992], [5.503, 1.12, 10.753], [2.039, 2.162, 9.751], [0.359, 4.674, 5.353], [9.579, 2.713, 10.732], [9.82, 3.483, 7.375], [9.417, 1.218, 11.336], [0.684, 6.24, 7.562], [6.936, 0.603, 11.226], [0.181, 1.954, 5.34], [3.672, 9.9, 7.644], [2.331, 6.594, 11.854], [10.15, 7.222, 5.364], [4.598, 3.71, 9.301], [7.643, 7.976, 5.442], [10.373, 6.182, 8.971], [6.54, 6.491, 7.24], [8.519, 3.264, 5.072], [4.775, 10.391, 9.965], [0.865, 8.978, 11.864], [5.299, 6.483, 8.252], [2.772, 0.63, 7.043], [4.762, 1.379, 12.191], [8.407, 10.48, 11.138], [7.267, 3.893, 7.294], [9.726, 9.904, 8.513], [1.03, 5.644, 11.708], [4.418, 3.445, 7.743], [9.18, 8.419, 5.868], [9.658, 9.838, 5.192], [4.358, 3.107, 6.173], [4.987, 6.878, 5.161], [2.139, 1.494, 8.271], [2.048, 3.415, 13.653], [1.559, 10.446, 6.2], [4.712, 6.591, 13.16], [0.732, 6.16, 5.932], [6.57, 6.749, 5.651], [5.097, 7.962, 8.934], [3.713, 6.039, 5.824], [9.44, 8.628, 7.487], [3.912, 6.239, 7.428], [5.546, 2.538, 9.953], [4.048, 9.212, 9.087], [10.266, 6.37, 12.489], [8.556, 4.02, 8.249], [9.779, 0.637, 7.436], [6.788, 1.639, 15.046], [0.068, 7.617, 9.732], [2.232, 6.563, 5.431], [0.558, 2.7, 10.073], [5.268, 5.228, 9.362], [8.664, 9.372, 12.308], [8.5, 3.082, 9.555], [1.133, 8.768, 10.259], [7.074, 5.351, 5.001], [8.817, 5.601, 8.572], [9.218, 3.76, 11.907], [9.993, 3.36, 5.764], [0.592, 5.295, 10.17], [2.409, 1.002, 10.814], [3.708, 4.437, 5.476], [0.608, 9.992, 9.326], [3.584, 1.677, 6.084], [1.255, 4.301, 12.587], [7.146, 3.866, 5.67], [3.103, 3.427, 9.92], [2.699, 8.632, 9.816], [8.541, 9.916, 9.612], [3.365, 7.355, 12.909], [5.812, 2.971, 5.439], [8.926, 2.803, 17.302], [0.712, 6.71, 22.946], [7.716, 6.71, 22.939], [4.215, 0.091, 21.468], [5.964, 2.756, 22.569], [7.715, 0.093, 21.47], [5.965, 4.226, 21.176], [9.467, 6.754, 20.983], [9.464, 2.755, 22.576], [4.013, 0.728, 14.589], [4.19, 9.499, 17.663], [4.062, 2.886, 19.144], [0.617, 9.249, 16.819], [5.966, 6.754, 20.983], [9.466, 4.226, 21.185], [4.12, 4.105, 17.329], [3.609, 3.725, 13.7], [4.271, 5.658, 18.942], [7.218, 3.3, 15.942], [7.715, 5.341, 21.466], [7.711, 3.903, 22.996], [0.64, 5.469, 19.417], [0.715, 5.343, 21.472], [8.147, 7.299, 15.956], [6.789, 4.252, 13.89], [6.793, 5.988, 16.743], [0.072, 4.019, 16.736], [2.413, 1.62, 18.834], [9.692, 5.807, 17.074], [9.595, 10.392, 17.418], [2.462, 1.506, 20.986], [2.464, 9.479, 21.185], [9.599, 1.426, 18.742], [0.755, 0.428, 19.426], [5.733, 0.275, 17.318], [0.713, 0.093, 21.472], [5.967, 1.503, 20.986], [6.21, 6.511, 18.595], [2.461, 6.757, 20.988], [6.255, 3.263, 17.858], [4.215, 5.342, 21.467], [0.732, 2.684, 18.227], [4.216, 6.708, 22.942], [7.335, 9.039, 15.815], [9.464, 9.478, 21.18], [4.216, 3.901, 22.994], [4.112, 0.295, 19.326], [5.966, 9.475, 21.179], [5.754, 1.672, 18.893], [7.668, 0.65, 19.217], [7.792, 5.55, 19.4], [0.714, 1.46, 22.947], [2.114, 4.943, 17.392], [9.498, 6.666, 18.893], [2.465, 2.755, 22.572], [0.613, 7.89, 18.452], [7.713, 9.152, 22.996], [0.712, 9.153, 22.997], [1.145, 10.219, 15.11], [3.112, 2.37, 16.98], [2.225, 6.444, 18.667], [2.464, 8.005, 22.573], [4.215, 9.15, 22.996], [0.715, 3.903, 22.999], [2.326, 0.023, 17.358], [7.715, 1.46, 22.945], [5.258, 8.234, 18.619], [4.214, 1.459, 22.941], [2.465, 4.228, 21.183], [9.464, 1.506, 20.989], [5.965, 8.004, 22.569], [9.464, 8.004, 22.569], [8.056, 7.896, 18.152], [5.148, 2.392, 13.997], [1.321, 3.357, 15.174], [10.072, 8.168, 15.423], [2.561, 7.436, 14.402], [9.13, 4.106, 15.124], [7.611, 9.786, 17.652], [8.581, 4.889, 13.398], [4.951, 5.127, 14.335], [5.917, 10.325, 15.283], [2.68, 7.857, 17.096], [1.873, 1.789, 13.402], [3.58, 8.916, 12.508], [4.174, 5.989, 16.009], [5.178, 3.649, 15.702], [8.33, 6.882, 13.979], [9.956, 8.238, 13.28], [4.547, 8.745, 15.757], [2.312, 1.27, 15.467], [3.062, 0.305, 12.515]]}, "structure_after_r2SCAN": {"cell_angstrom": [10.5, 10.5, 28.0], "elements": "Si Si Si Si O Si O O O O O O O O Si O Si O O O O Si Si O Si O Si Si O Si O Si O O Si O O Si Si O Si O O O Si O Si O O O O O O O O Si O O O Si O O O O O O Si O O O Si O O O O Hf Hf Hf O O Hf O Hf O Hf O O Hf O O Hf Hf O O Hf Hf O O Hf Hf O O O O Hf O O Hf O Hf O O Hf O O O O O O O Hf O O O O Hf Hf O O O O O Hf Hf O O O O O O O O Hf Hf O Mg O O O O Mg Zr Mg Mg O O O O O O Zr O Zr Zr", "tags": "10110101010010101001100110010000001010010001110011011111001011010101111012222222211112211112212111111122111221212121221211121121221112221212222211111111111111111111", "positions_angstrom": [[3.241, 7.224, 15.482], [0.029, 0.477, 5.992], [5.492, 1.085, 10.76], [2.048, 2.212, 9.713], [0.359, 4.674, 5.353], [9.565, 2.691, 10.666], [9.82, 3.483, 7.375], [9.435, 1.22, 11.324], [0.684, 6.24, 7.562], [6.945, 0.611, 11.242], [0.181, 1.954, 5.34], [3.672, 9.9, 7.644], [2.374, 6.499, 11.614], [10.15, 7.222, 5.364], [4.592, 3.717, 9.3], [7.643, 7.976, 5.442], [10.354, 6.21, 8.959], [6.54, 6.491, 7.24], [8.519, 3.264, 5.072], [4.824, 10.368, 9.908], [1.08, 9.16, 11.806], [5.299, 6.483, 8.252], [2.772, 0.63, 7.043], [4.674, 1.197, 12.166], [8.421, 10.482, 11.141], [7.267, 3.893, 7.294], [9.726, 9.904, 8.513], [0.964, 5.692, 11.664], [4.418, 3.445, 7.743], [9.18, 8.419, 5.868], [9.658, 9.838, 5.192], [4.358, 3.107, 6.173], [4.987, 6.878, 5.161], [2.139, 1.494, 8.271], [1.779, 3.249, 13.468], [1.559, 10.446, 6.2], [4.642, 6.41, 13.074], [0.732, 6.16, 5.932], [6.57, 6.749, 5.651], [5.135, 7.96, 8.924], [3.713, 6.039, 5.824], [9.44, 8.628, 7.487], [3.912, 6.239, 7.428], [5.498, 2.536, 10.004], [4.091, 9.204, 9.052], [10.377, 6.608, 12.475], [8.556, 4.02, 8.249], [9.779, 0.637, 7.436], [6.483, 1.347, 14.922], [0.1, 7.646, 9.735], [2.232, 6.563, 5.431], [0.553, 2.703, 10.036], [5.285, 5.227, 9.359], [8.762, 9.375, 12.289], [8.472, 3.01, 9.494], [1.183, 8.795, 10.192], [7.074, 5.351, 5.001], [8.817, 5.601, 8.572], [9.157, 3.779, 11.776], [9.993, 3.36, 5.764], [0.496, 5.292, 10.151], [2.478, 1.037, 10.72], [3.708, 4.437, 5.476], [0.631, 10.002, 9.274], [3.584, 1.677, 6.084], [1.092, 4.326, 12.52], [7.146, 3.866, 5.67], [3.078, 3.493, 9.888], [2.734, 8.625, 9.757], [8.556, 9.915, 9.619], [3.361, 7.241, 12.712], [5.812, 2.971, 5.439], [8.594, 2.591, 17.1], [0.343, 6.495, 22.66], [7.347, 6.495, 22.653], [3.846, -0.124, 21.183], [5.596, 2.54, 22.283], [7.346, -0.122, 21.184], [5.596, 4.011, 20.89], [9.098, 6.54, 20.698], [9.095, 2.54, 22.29], [3.648, 0.538, 14.409], [3.805, 9.274, 17.407], [3.697, 2.652, 18.867], [0.287, 9.031, 16.635], [5.597, 6.539, 20.697], [9.096, 4.011, 20.899], [3.744, 3.882, 17.111], [3.344, 3.512, 13.564], [3.908, 5.425, 18.692], [6.917, 3.005, 15.765], [7.346, 5.126, 21.18], [7.342, 3.688, 22.71], [0.263, 5.274, 19.136], [0.346, 5.128, 21.186], [7.821, 7.08, 15.638], [6.405, 3.841, 13.673], [6.395, 5.84, 16.487], [-0.277, 3.825, 16.506], [2.043, 1.409, 18.557], [9.303, 5.598, 16.811], [9.248, 10.21, 17.117], [2.092, 1.291, 20.7], [2.095, 9.264, 20.899], [9.242, 1.209, 18.49], [0.4, 0.178, 19.127], [5.386, 0.01, 17.076], [0.344, -0.122, 21.186], [5.598, 1.288, 20.7], [5.852, 6.352, 18.337], [2.092, 6.542, 20.702], [5.976, 2.994, 17.669], [3.846, 5.127, 21.182], [0.378, 2.474, 17.995], [3.848, 6.493, 22.656], [7.052, 8.837, 15.524], [9.095, 9.262, 20.894], [3.847, 3.686, 22.708], [3.721, 0.075, 19.046], [5.597, 9.26, 20.893], [5.403, 1.408, 18.623], [7.315, 0.412, 18.95], [7.422, 5.339, 19.12], [0.345, 1.246, 22.661], [1.739, 4.726, 17.143], [9.105, 6.461, 18.618], [2.096, 2.54, 22.286], [0.239, 7.696, 18.212], [7.344, 8.937, 22.711], [0.343, 8.938, 22.711], [0.789, 9.851, 14.726], [2.736, 2.152, 16.695], [1.867, 6.239, 18.396], [2.094, 7.79, 22.287], [3.846, 8.935, 22.71], [0.346, 3.688, 22.713], [1.942, -0.181, 17.038], [7.346, 1.245, 22.66], [4.759, 7.995, 18.424], [3.845, 1.244, 22.655], [2.096, 4.013, 20.897], [9.095, 1.291, 20.704], [5.596, 7.789, 22.283], [9.095, 7.789, 22.284], [7.645, 7.72, 17.957], [4.901, 2.214, 13.854], [0.981, 3.141, 14.951], [9.782, 7.909, 15.31], [2.372, 7.304, 14.1], [8.77, 3.828, 14.926], [7.287, 9.581, 17.342], [8.129, 4.639, 13.236], [4.668, 4.904, 14.204], [5.589, 10.031, 15.012], [2.295, 7.664, 16.813], [1.598, 1.627, 13.161], [3.703, 8.791, 12.377], [3.778, 5.753, 15.806], [4.877, 3.412, 15.558], [7.964, 6.52, 13.793], [10.21, 8.423, 13.273], [4.267, 8.503, 15.551], [1.925, 1.068, 15.194], [2.918, 0.111, 12.35]]}, "run_times": ["melt and quench of 2 cells with the learned potential PET-MAD, 64 runs (164 atoms): 2,145 to 4,724 s each on 4 vCPUs (AMD EPYC, Intel Xeon).", "r²SCAN relaxation, 127 runs (164 atoms): 98 to 1,416 s each on 16 vCPUs (AMD EPYC, Intel Xeon).", "HSE06 single point, 4 runs (164 atoms): 370 to 740 s each on 16 vCPUs (AMD EPYC, Intel Xeon)."]}